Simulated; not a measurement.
{"title": "HCOOH breaking the last Si–N back bond of (*N)Si(OH)₃, on β-Si₃N₄(0001) with 6.0 NH₂ and 6.0 NH per nm² (after 2 H₂O)", "sort": "cleavage of the last back bond", "process": "chemical etching, by neutral molecules or atoms in a vacuum, with no ions, light or solvent", "equation": "(*N)Si(OH)₃ + HCOOH(g) → *NH + Si(OCHO)(OH)₃(g)", "notation": "A star marks an atom that is bound to the rest of the solid, a dot a dangling bond, and (g) one molecule or atom in the gas.", "surface": "β-Si₃N₄(0001) with 6.0 NH₂ and 6.0 NH per nm². On the reacting Si atom, OH took the place of NH₂. The surface had already been through (*N)₂(*NH)Si(OH) + H₂O(g) → (*N)₂Si(OH)₂···*NH₂. Then came (*N)₂Si(OH)₂ + H₂O(g) → (*N)Si(OH)₃ + *NH. Each earlier step gave the lowest such product that a search found, whatever its barrier.", "molecules": ["HCOOH, formic acid"], "series": [{"series": "A molecule breaks one of a surface atom's bonds (the proton's relay: none; the surface: β-Si₃N₄(0001) with 6.0 NH₂ and 6.0 NH per nm²; the site: 1; the bond: to *N (a back bond); the atom's end groups: (OH)₃; the atom's bonds to the solid: 1; the earlier steps: 2 × H₂O)", "what_changes": "the etchant", "here": "HCOOH"}, {"series": "A molecule breaks one of a surface atom's bonds (the etchant: HCOOH; the proton's relay: none; the atom's end groups: (OH)₃; the atom's bonds to the solid: 1; the earlier steps: 2 × H₂O; the kind of bond: one to the solid)", "what_changes": "the surface and its site", "here": "β-Si₃N₄(0001) with 6.0 NH₂ and 6.0 NH per nm²; site 1; (*N)Si(OH)₃; bond to *N (a back bond)"}, {"series": "A molecule breaks one of a surface atom's bonds (the etchant: HCOOH; the proton's relay: none; the surface: β-Si₃N₄(0001) with 6.0 NH₂ and 6.0 NH per nm²; the site: 1; the atom's end groups at first: (OH); the kind of bond: one to the solid; the earlier steps' gas: H₂O)", "what_changes": "the number of earlier steps on that atom, and where an atom has unlike bonds the one that breaks", "here": "2, (*N)Si(OH)₃, bond to *N (a back bond)"}], "method": {"slab": "The slab was cut from the bulk crystal, with five atomic planes. Its lowest layers are held at the bulk's places, and their cut bonds are capped with H. Its top was annealed with the learned potential PET-MAD-S 1.6, and r²SCAN+rVV10 then chose among several forms. For this record DFT relaxed all but the 60 held atoms of the slab's 164 (Si₄₅N₆₈H₄₈O₃), in a periodic cell of 13.16 by 13.16 Å at 120° (1.50 nm²) that is 27.5 Å high.", "dft": "Plane-wave PAW DFT, with a cutoff of 540 eV (around which the plane waves fade out), the Γ point alone, Gaussian smearing of 0.01 eV and a dipole correction. Each gas is one molecule in a box, at the same cutoff. Structures were converged on r²SCAN+rVV10's own forces, to 0.03 eV/Å unless a doubt says otherwise, by our optimiser, in which a learned potential only chooses the next point. Each energy is then a single point with a search for lower electronic states, magnetic ones included. The values in HSE06-D3(BJ), rev-vdW-DF2, RPBE and ωB97M-V are such single points on r²SCAN+rVV10's structures, and not those methods' own minima or saddles. RPBE has no dispersion term, so can put a state that dispersion binds, as it does a large adsorbed molecule, far too high.", "search": "Paths were searched with the potential PET-MAD (PET-MAD-S 1.6, learned from r²SCAN without spin), with D3(BJ) added. From 1 choice of reacting atoms it relaxed 151 poses with the bonds half made, tried to climb from 2 of them to saddles, and drove the bonds from 16 other starts, and found 4 paths, repeats included. 4 of the lowest paths were then tried in DFT. The record gives one that runs downhill from the gas if there is one, and otherwise the lowest, preferring those without side reactions. Each saddle has a negative curvature in DFT, and was followed down on both sides. A lower path, or another reaction altogether, may exist. Any barrier between the gas and the path's start wasn't searched for in DFT. Beside those counts, a second search from 21 new starts, with another learned potential, offered DFT two further paths. The path that is given came from it. The lowest product was also sought by a second search, from new starts. Adsorbed forms were then sought again, by 116 relaxations on PET-MAD, this time also keeping those in which a proton passes to a base. DFT relaxed none of the new forms.", "clusters": "A value “on a cluster” is the slab's in ωB97M-V, plus the named method's less ωB97M-V's on CH11NO5Si3, which is cut from each structure around the reacting atoms, with H on its 6 cut bonds. A gas is its own cluster. Those runs are the DFT code's, all-electron and scalar-relativistic, with the functionals in x2c-TZVPPall with added diffuse functions, and with no counterpoise correction. CCSD(T) is on restricted Hartree–Fock orbitals, with a frozen core and frozen natural orbitals, in x2c-TZVPPall, and MP2 adds the step to x2c-QZVPPall with diffuse functions, without extrapolating. Whatever the cluster leaves out, such as most of a molecule's binding by dispersion, stays the hybrid's. As a test of the cut, the change from r²SCAN+rVV10 to ωB97M-V in the barrier differs by 0.02 eV between cluster and slab, or 1% of that value.", "zero_point_terms": "They are harmonic, from the vibrations of 15 atoms at and around the reacting bonds, with all the others held.", "warnings": "The optimiser's points go through the program's interface for dynamics, which can warn of a trajectory's energy whenever the search jumps to an unrelated structure. A real change of electronic state at a given structure shows against its single point, and is then listed as a doubt."}, "known_errors": ["Where 17 saddles from the same search were set against experiments, mostly for small molecules on silicon and metals, r²SCAN+rVV10's energy from the gas was off by 0.38 eV on average (70% of their mean size), and too low in 16. Against seven measured activation energies of eliminations from silanes, halodisilanes and germanes in the gas, r²SCAN+rVV10 with zero-point terms was off by 0.18 eV on average (8%), and missed our mark on the changes between like reactions (0.28 eV off, or about 100% of their mean size). On those molecules ωB97M-V (7%) and CCSD(T) (5%) met our marks. The highest step of one atom's removal didn't predict the measured activation energies of eight whole etches of Si and SiO₂, and missed our mark. Three of those, all by halogens or their atoms, had a stage for which no path to a stable product was found, and the other five were off by 0.8 eV on average (about 80%).", "In a random 44 steps with a whole barrier, a harder search from another seed moved that by a mean 0.04 eV (3%), and lowered no highest saddle by over 0.05 eV, but in two it found only a barrier 0.3 or 0.5 eV (5 or 48%) higher. Of eight with a partial or stray path, it lowered one by 1.05 eV (75% of those barriers' mean). Of 11 with no barrier, it gave a saddle in one. ", "Energies are electronic ones, extrapolated to no smearing, with no zero-point, thermal or entropy terms and no spin–orbit coupling. They hold for this slab and coverage, and the slab's size wasn't varied for this case.", "A lower adsorbed form may still lie nearby. ", "A surface that earlier steps prepared may not be in its lowest form. "], "doubts": ["The crystal's own narrow channels run straight through the slab, to its held back."], "reacting_bonds": {"mechanism_searched": "The reacting Si atom gains OCHO, and the N atom from which it parts gains H.", "site_and_mechanism": "directly", "bonds_to_form": ["Si85–O167", "N94–H168"], "bonds_to_break": ["O165–H168", "Si85–N94"]}, "outcome": "Two saddles were found on the path.", "values": [{"quantity": "barrier", "definition": "The energy of saddle 2 less that of the adsorbed complex. It's the path's largest rise from a minimum to a later saddle. The path itself starts 0.25 eV above the latter, and no barrier between those two was calculated.", "eV": {"r²SCAN+rVV10": 1.61, "CCSD(T) on a cluster": 1.62, "HSE06-D3(BJ)": 1.74, "rev-vdW-DF2": 1.59, "RPBE": 1.72, "ωB97M-V": 1.59}, "agreement": "The slab's 4 methods with dispersion span 0.15 eV, or 9% of r²SCAN+rVV10's value.", "zero_point_term_to_add_eV": {"r²SCAN+rVV10": 0.03}}, {"quantity": "saddle's energy from the gas", "definition": "The energy of saddle 2 less that of the reactants apart. It's negative where the saddle lies below the gas's level.", "eV": {"r²SCAN+rVV10": 0.67, "CCSD(T) on a cluster": 0.82, "HSE06-D3(BJ)": 0.84, "rev-vdW-DF2": 0.73, "RPBE": 1.33, "ωB97M-V": 0.77}, "agreement": "The slab's 4 methods with dispersion agree on the sign, and span 0.17 eV, or 25% of r²SCAN+rVV10's value. RPBE, without dispersion, has the same sign as r²SCAN+rVV10.", "zero_point_term_to_add_eV": {"r²SCAN+rVV10": 0.08}}, {"quantity": "reverse barrier", "definition": "The energy of saddle 2 less that of the path's end. It's the largest such rise on the way back from the path's end.", "eV": {"r²SCAN+rVV10": 1.89, "CCSD(T) on a cluster": 1.95, "HSE06-D3(BJ)": 1.98, "rev-vdW-DF2": 1.86, "RPBE": 2.3, "ωB97M-V": 1.92}, "agreement": "The slab's 4 methods with dispersion span 0.12 eV, or 6% of r²SCAN+rVV10's value.", "zero_point_term_to_add_eV": {"r²SCAN+rVV10": 0.04}}, {"quantity": "adsorption energy", "definition": "The energy of the adsorbed complex less that of the reactants apart. It's negative where the gas binds, before it reacts. Only places near the reacting sites were searched.", "eV": {"r²SCAN+rVV10": -0.94, "CCSD(T) on a cluster": -0.81, "HSE06-D3(BJ)": -0.89, "rev-vdW-DF2": -0.86, "RPBE": -0.39, "ωB97M-V": -0.82}, "agreement": "The slab's 4 methods with dispersion agree on the sign, and span 0.12 eV, or 13% of r²SCAN+rVV10's value. RPBE, without dispersion, has the same sign as r²SCAN+rVV10.", "zero_point_term_to_add_eV": {"r²SCAN+rVV10": 0.05}}, {"quantity": "reaction energy", "definition": "The energy of the products apart less that of the reactants apart. It's negative where the step releases energy. The surface after was relaxed from this path's end, and may not be in its lowest form.", "eV": {"r²SCAN+rVV10": 0.02, "CCSD(T) on a cluster": 0.02, "HSE06-D3(BJ)": 0.12, "rev-vdW-DF2": 0.01, "RPBE": -0.71, "ωB97M-V": 0.04}, "agreement": "The slab's 4 methods with dispersion agree on the sign, and span 0.11 eV.", "zero_point_term_to_add_eV": {"r²SCAN+rVV10": -0.02}}, {"quantity": "reaction energy before anything leaves", "definition": "The energy of the path's end less that of the reactants apart.", "eV": {"r²SCAN+rVV10": -1.22, "CCSD(T) on a cluster": -1.14, "HSE06-D3(BJ)": -1.14, "rev-vdW-DF2": -1.13, "RPBE": -0.97, "ωB97M-V": -1.15}, "agreement": "The slab's 4 methods with dispersion agree on the sign, and span 0.09 eV, or 7% of r²SCAN+rVV10's value. RPBE, without dispersion, has the same sign as r²SCAN+rVV10.", "zero_point_term_to_add_eV": {"r²SCAN+rVV10": 0.03}}, {"quantity": "desorption energy of what leaves", "definition": "The energy of the products apart less that of the path's end. It includes the surface's relaxation afterwards, and no barrier to it was searched for.", "eV": {"r²SCAN+rVV10": 1.24, "CCSD(T) on a cluster": 1.16, "HSE06-D3(BJ)": 1.26, "rev-vdW-DF2": 1.14, "RPBE": 0.26, "ωB97M-V": 1.19}, "agreement": "The slab's 4 methods with dispersion agree on the sign, and span 0.12 eV, or 10% of r²SCAN+rVV10's value. RPBE, without dispersion, has the same sign as r²SCAN+rVV10.", "zero_point_term_to_add_eV": {"r²SCAN+rVV10": -0.05}}], "rate_constants": {"about": "log₁₀ of rates in s⁻¹ over one saddle at one site, by harmonic transition-state theory. Each takes its method's energies, and r²SCAN+rVV10's quantum vibrations of the atoms that the zero-point terms cover, with those under 50 cm⁻¹ raised to that. The spread is that of the methods with dispersion. It isn't the whole error, since tunnelling, other paths, anharmonic motion and the other atoms' entropy are left out. None is given where a barrier is too low for the theory, or from a molecule that the method binds by under 3kT. They haven't been checked against measurements, and aren't rates of growth or etching.", "tables": [{"of": "From the gas over saddle 2. It's for a free site and an ideal gas at 1 Torr, and holds while adsorbed molecules mostly desorb again. None is given where they would mostly fill the site.", "rates": [{"celsius": 250, "log10_per_second": {"r²SCAN+rVV10": -7.3, "CCSD(T) on a cluster": -8.7, "HSE06-D3(BJ)": -9.0, "rev-vdW-DF2": -7.9, "RPBE": -13.6, "ωB97M-V": -8.3}, "spread_in_decades": 1.7}, {"celsius": 600, "log10_per_second": {"r²SCAN+rVV10": -4.3, "CCSD(T) on a cluster": -5.1, "HSE06-D3(BJ)": -5.3, "rev-vdW-DF2": -4.6, "RPBE": -8.1, "ωB97M-V": -4.9}, "spread_in_decades": 1.0}]}, {"of": "From the adsorbed complex over saddle 2. The molecule can desorb instead, so this doesn't rank gases by how readily they react.", "rates": [{"celsius": 25, "log10_per_second": {"r²SCAN+rVV10": -15.9, "CCSD(T) on a cluster": -16.2, "HSE06-D3(BJ)": -18.1, "rev-vdW-DF2": -15.6, "RPBE": -17.8, "ωB97M-V": -15.6}, "spread_in_decades": 2.5}, {"celsius": 250, "log10_per_second": {"r²SCAN+rVV10": -3.9, "CCSD(T) on a cluster": -4.1, "HSE06-D3(BJ)": -5.2, "rev-vdW-DF2": -3.8, "RPBE": -5.0, "ωB97M-V": -3.7}, "spread_in_decades": 1.5}, {"celsius": 600, "log10_per_second": {"r²SCAN+rVV10": 2.5, "CCSD(T) on a cluster": 2.4, "HSE06-D3(BJ)": 1.8, "rev-vdW-DF2": 2.6, "RPBE": 1.9, "ωB97M-V": 2.6}, "spread_in_decades": 0.8}]}, {"of": "Backwards from the path's end over saddle 2. The molecule can desorb instead, so this doesn't rank gases by how readily they react.", "rates": [{"celsius": 25, "log10_per_second": {"r²SCAN+rVV10": -21.6, "CCSD(T) on a cluster": -22.6, "HSE06-D3(BJ)": -23.1, "rev-vdW-DF2": -21.0, "RPBE": -28.4, "ωB97M-V": -22.0}, "spread_in_decades": 2.1}, {"celsius": 250, "log10_per_second": {"r²SCAN+rVV10": -7.6, "CCSD(T) on a cluster": -8.2, "HSE06-D3(BJ)": -8.5, "rev-vdW-DF2": -7.3, "RPBE": -11.5, "ωB97M-V": -7.9}, "spread_in_decades": 1.2}, {"celsius": 600, "log10_per_second": {"r²SCAN+rVV10": -0.2, "CCSD(T) on a cluster": -0.5, "HSE06-D3(BJ)": -0.7, "rev-vdW-DF2": 0.0, "RPBE": null, "ωB97M-V": -0.3}, "spread_in_decades": 0.7}]}]}, "notes": ["Where two minima follow each other on the path, the saddle between them wasn't located. They can differ in conformation or in bonding.", "A separate search over sites and conformers found no product of this equation alone that lies more than 0.05 eV below this path's."], "states": {"about": "All of these are r²SCAN+rVV10's, unless a key names another method. An atom's number is its place in the cell, and a bonded neighbour is any atom within about 1.3 times the sum of the covalent radii, which at a saddle can be a mere contact. Energies count from the surface before the step, with any arriving gas far away. An imaginary wavenumber is from DFT's curvature along a direction that the optimiser's model gave, so its size is a lower limit. Stiff vibrations are the harmonic ones above 1300 cm⁻¹, of the atoms around the reacting bonds alone. A slab's gap and edges are those of the whole thin slab at its k-points, surface states and underside included, so they aren't the material's own. Where a molecule has no bound empty level, its LUMO is a state of its box. The dipole is the whole cell's, and is positive where its positive end is on top.", "in_order": [{"state": "the surface before the step", "is": "a minimum", "lengths_Å": {"Si85–N94": 1.73}, "stiff_vibrations_per_cm": [3186, 3510, 3859], "bonded_neighbours_Å": {"Si85": "O162 1.63, O159 1.63, O157 1.66, N94 1.73", "N94": "Si85 1.73, Si91 1.75, Si88 1.77"}, "bader_charges_e": {"Si85": 3.29, "N94": -2.39}, "gap_eV": {"r²SCAN+rVV10": 3.99, "HSE06-D3(BJ)": 4.5}, "band_edges_from_the_vacuum_eV": {"r²SCAN+rVV10": {"highest_filled": -4.64, "lowest_empty": -0.65}, "HSE06-D3(BJ)": {"highest_filled": -5.23, "lowest_empty": -0.73}}, "dipole_e_Å": 0.45}, {"state": "the arriving gas", "is": "a molecule of CH₂O₂", "lengths_Å": {"O165–H168": 0.97}, "stiff_vibrations_per_cm": [1303, 1403, 1809, 3030, 3708], "bonded_neighbours_Å": {"O165": "H168 0.97, C166 1.34", "O167": "C166 1.20", "H168": "O165 0.97"}, "bader_charges_e": {"O165": -1.15, "O167": -1.21, "H168": 0.59}, "homo_lumo_gap_eV": {"r²SCAN+rVV10": 6.06, "HSE06-D3(BJ)": 7.47}}, {"state": "the adsorbed complex", "is": "a minimum off the path, the lowest that was found with the gas whole, which may lie at another site", "energy_eV": -0.94, "lengths_Å": {"O165–H168": 1.03, "H168–O159": 1.53, "O167–H151": 2.12}, "bonded_neighbours_Å": {"H151": "N148 1.02", "O159": "H161 1.00, Si85 1.66", "O165": "H168 1.03, C166 1.30", "O167": "C166 1.22", "H168": "O165 1.03"}, "bader_charges_e": {"H151": 0.4, "O159": -1.47, "O165": -1.22, "O167": -1.26, "H168": 0.66, "sum over the atoms from the gas": -0.05}, "gap_eV": {"r²SCAN+rVV10": 3.96, "HSE06-D3(BJ)": 4.71}, "dipole_e_Å": 0.09}, {"state": "the path's start", "is": "a minimum", "energy_eV": -0.69, "lengths_Å": {"Si85–O167": 4.01, "N94–H168": 3.67, "O165–H168": 1.0, "Si85–N94": 1.73}}, {"state": "saddle 1", "is": "a saddle", "energy_eV": 0.29, "lengths_Å": {"Si85–O167": 3.41, "N94–H168": 1.33, "O165–H168": 1.26, "Si85–N94": 1.83}, "angles_deg": {"N94–Si85–O167": 82, "O165–H168–N94": 171, "Si85–N94–H168": 95}, "imaginary_wavenumber_per_cm": 1006, "bonded_neighbours_Å": {"Si85": "O162 1.62, O157 1.62, O159 1.62, N94 1.83", "N94": "H168 1.33, Si85 1.83, Si91 1.84, Si88 1.84", "O165": "H168 1.26, C166 1.29", "O167": "C166 1.23", "H168": "O165 1.26, N94 1.33"}, "bader_charges_e": {"Si85": 3.28, "N94": -2.23, "O165": -1.25, "O167": -1.25, "H168": 0.54}, "gap_eV": {"r²SCAN+rVV10": 4.28, "HSE06-D3(BJ)": 4.87}, "dipole_e_Å": -0.14}, {"state": "intermediate 1", "is": "a minimum", "energy_eV": -0.09, "lengths_Å": {"Si85–O167": 3.71, "N94–H168": 1.07, "O165–H168": 1.79, "Si85–N94": 1.87}}, {"state": "intermediate 2", "is": "a minimum", "energy_eV": 0.03, "lengths_Å": {"Si85–O167": 3.32, "N94–H168": 1.08, "O165–H168": 1.67, "Si85–N94": 1.86}}, {"state": "saddle 2", "is": "a saddle", "energy_eV": 0.67, "lengths_Å": {"Si85–O167": 1.8, "N94–H168": 1.04, "O165–H168": 1.86, "Si85–N94": 2.2}, "angles_deg": {"N94–Si85–O167": 85, "O165–H168–N94": 164, "Si85–N94–H168": 89}, "imaginary_wavenumber_per_cm": 89, "stiff_vibrations_per_cm": [1420, 1691, 2991, 3172, 3186, 3750, 3869], "bonded_neighbours_Å": {"Si85": "O157 1.62, O162 1.67, O159 1.68, O167 1.80, N94 2.20", "N94": "H168 1.04, Si88 1.82, Si91 1.85, Si85 2.20", "O165": "C166 1.22", "O167": "C166 1.31, Si85 1.80", "H168": "N94 1.04"}, "bader_charges_e": {"Si85": 3.27, "N94": -1.97, "O165": -1.25, "O167": -1.4, "H168": 0.41}, "gap_eV": {"r²SCAN+rVV10": 3.92, "HSE06-D3(BJ)": 4.63}, "dipole_e_Å": 0.26}, {"state": "the path's end", "is": "a minimum", "energy_eV": -1.22, "lengths_Å": {"Si85–O167": 1.7, "N94–H168": 1.01, "O165–H168": 5.25, "Si85–N94": 3.7}, "stiff_vibrations_per_cm": [1405, 1751, 2947, 3005, 3067, 3544, 3799], "bonded_neighbours_Å": {"Si85": "O157 1.61, O162 1.61, O159 1.62, O167 1.70", "N94": "H168 1.01, Si91 1.71, Si88 1.71", "O165": "C166 1.21", "O167": "C166 1.33, Si85 1.70", "H168": "N94 1.01"}, "bader_charges_e": {"Si85": 3.33, "N94": -2.02, "O165": -1.22, "O167": -1.41, "H168": 0.41}, "gap_eV": {"r²SCAN+rVV10": 3.61, "HSE06-D3(BJ)": 4.47}, "dipole_e_Å": 0.22}, {"state": "the surface after the step", "is": "a minimum", "lengths_Å": {"N94–H168": 1.01}, "stiff_vibrations_per_cm": [3605], "bonded_neighbours_Å": {"N94": "H168 1.01, Si91 1.71, Si88 1.72", "H168": "N94 1.01"}, "bader_charges_e": {"N94": -1.98, "H168": 0.37}, "gap_eV": {"r²SCAN+rVV10": 3.78, "HSE06-D3(BJ)": 4.27}, "band_edges_from_the_vacuum_eV": {"r²SCAN+rVV10": {"highest_filled": -4.33, "lowest_empty": -0.55}, "HSE06-D3(BJ)": {"highest_filled": -4.92, "lowest_empty": -0.65}}, "dipole_e_Å": 0.7}, {"state": "the leaving gas", "is": "a molecule of SiCH₄O₅", "lengths_Å": {"Si85–O167": 1.69}, "stiff_vibrations_per_cm": [1410, 1741, 3031, 3630, 3890, 3898], "bonded_neighbours_Å": {"Si85": "O157 1.61, O162 1.61, O159 1.62, O167 1.69", "O165": "C166 1.21", "O167": "C166 1.33, Si85 1.69"}, "bader_charges_e": {"Si85": 3.33, "O165": -1.22, "O167": -1.41}, "homo_lumo_gap_eV": {"r²SCAN+rVV10": 5.98, "HSE06-D3(BJ)": 7.38}}]}, "structures": {"about": "Positions in Å of the reacting groups and the atoms that hold them, with the vacuum along +z. The minima and saddles are r²SCAN+rVV10's. The slab is periodic in its plane, so two bonded atoms may be printed a cell apart.", "the path's start": "Si85 1.92 2.83 14.91; Si88 3.96 4.06 13.10; Si91 1.17 5.19 13.11; N94 2.27 3.91 13.60; O157 3.05 3.16 16.12; H158 3.30 2.36 16.59; O159 0.46 3.01 15.58; H161 0.07 3.88 15.28; O162 2.30 1.26 14.70; H164 1.94 0.59 14.08; O165 3.47 5.24 17.70; C166 2.92 6.38 17.33; O167 2.10 6.53 16.45; H168 3.16 4.49 17.12; H169 3.30 7.21 17.94", "saddle 1": "Si85 1.99 2.83 15.15; Si88 4.07 4.01 13.17; Si91 1.15 5.23 13.14; N94 2.40 4.13 13.93; O157 2.93 3.11 16.44; H158 2.52 3.75 17.04; O159 0.42 2.89 15.57; H161 0.01 3.74 15.31; O162 2.44 1.35 14.69; H164 1.98 0.70 14.13; O165 3.02 6.03 15.57; C166 2.47 6.20 16.72; O167 1.58 5.51 17.21; H168 2.67 5.06 14.85; H169 2.88 7.07 17.27", "saddle 2": "Si85 2.18 2.65 15.52; Si88 4.04 4.02 13.12; Si91 1.11 5.20 13.12; N94 2.38 4.10 13.88; O157 3.71 2.68 16.07; H158 4.30 3.35 15.65; O159 1.23 1.63 16.45; H161 0.98 2.01 17.30; O162 2.12 1.56 14.24; H164 1.86 0.66 14.47; O165 2.82 5.79 16.15; C166 1.87 5.22 16.67; O167 1.44 4.01 16.42; H168 2.61 4.83 14.58; H169 1.28 5.71 17.46", "the path's end": "Si85 2.60 1.48 16.06; Si88 3.94 4.01 13.05; Si91 1.13 5.20 13.06; N94 2.26 3.96 13.34; O157 4.01 2.25 16.01; H158 4.16 3.13 15.57; O159 2.72 0.12 16.94; H161 2.87 0.30 17.88; O162 1.95 1.16 14.63; H164 1.98 0.29 14.12; O165 2.11 2.19 18.87; C166 1.42 2.74 18.06; O167 1.45 2.53 16.74; H168 1.91 3.08 13.70; H169 0.65 3.49 18.32"}, "run_times": ["relaxations with the learned potential PET-MAD and D3(BJ), 2 runs (158 to 164 atoms): 83 to 683 s each on 8 vCPUs (Intel Xeon).", "r²SCAN+rVV10 relaxation, with the learned potential PET-MAD choosing the steps, 20 runs (158 to 169 atoms): 34 to 120 s each on 16 vCPUs (AMD EPYC, AMD EPYC 9755, Intel Xeon).", "r²SCAN+rVV10 single point, with a search for lower electronic states, 26 runs (158 to 169 atoms): 54 to 279 s each on 16 vCPUs (AMD EPYC, AMD EPYC 9755, AMD EPYC 9R45, Intel Xeon).", "search for the lowest product with the learned potential PET-MAD and D3(BJ), 4 runs (161 to 169 atoms): 407 to 1,119 s each on 16 vCPUs (AMD EPYC, Intel Xeon).", "r²SCAN+rVV10 relaxation of a molecule in the DFT code, with the learned potential PET-MAD choosing the steps, 4 runs (3 to 11 atoms): 9 to 153 s each on 8 vCPUs (AMD EPYC, AMD EPYC 9755, Intel Xeon).", "r²SCAN+rVV10 single point of a molecule in the DFT code, with a search for lower electronic states, 4 runs (3 to 11 atoms): 13 to 52 s each on 8 vCPUs (AMD EPYC, Intel Xeon).", "search for the step's paths with the learned potential PET-MAD and D3(BJ) (169 atoms): 5,559 s on 16 vCPUs (Intel Xeon).", "starts for a second search with the learned potential PET-MAD and D3(BJ) (169 atoms): 440 s on 8 vCPUs (Intel Xeon).", "searches for saddles and their ends with a learned potential, and not DFT (169 atoms): 134 s on one shared H100.", "single points on a second search's paths with the learned potential PET-MAD and D3(BJ) (169 atoms): 439 s on 4 vCPUs (Intel Xeon).", "r²SCAN+rVV10 search for saddles and their ends in the DFT code, with the learned potential PET-MAD choosing the steps (169 atoms): 1,873 s on 16 vCPUs (Intel Xeon).", "first guesses at the step's saddles with the learned potential PET-MAD and D3(BJ) (169 atoms): 833 s on 16 vCPUs (AMD EPYC).", "relaxations with a learned potential, and not DFT (158 atoms): 40 s on one shared H100.", "checks of the proposed structures with the learned potential PET-MAD and D3(BJ) (169 atoms): 123 s on 8 vCPUs (AMD EPYC).", "rev-vdW-DF2 single point of a molecule in the DFT code, with a search for lower electronic states, 2 runs (5 to 11 atoms): 30 to 33 s each on 8 vCPUs (AMD EPYC, Intel Xeon).", "RPBE single point of a molecule in the DFT code, with a search for lower electronic states, 2 runs (5 to 11 atoms): 18 to 20 s each on 8 vCPUs (AMD EPYC, Intel Xeon).", "HSE06-D3(BJ) single point of a molecule in the DFT code, with a search for lower electronic states, 2 runs (5 to 11 atoms): 36 to 128 s each on 8 vCPUs (Intel Xeon).", "ωB97M-V single point of a molecule in the DFT code, with a search for lower electronic states, 2 runs (5 to 11 atoms): 95 to 121 s each on 8 vCPUs (AMD EPYC, Intel Xeon).", "rev-vdW-DF2 single point, with a search for lower electronic states (164 atoms): 135 s on 16 vCPUs (Intel Xeon).", "RPBE single point, with a search for lower electronic states (164 atoms): 62 s on 16 vCPUs (Intel Xeon).", "HSE06-D3(BJ) single point, with a search for lower electronic states (164 atoms): 277 s on 16 vCPUs (Intel Xeon).", "ωB97M-V single point, with a search for lower electronic states (164 atoms): 1,141 s on 16 vCPUs (Intel Xeon).", "rev-vdW-DF2 single points on 5 structures in the DFT code, with a search for lower electronic states (169 atoms): 538 s on 16 vCPUs (AMD EPYC 9755).", "RPBE single points on 5 structures in the DFT code, with a search for lower electronic states (169 atoms): 208 s on 16 vCPUs (AMD EPYC).", "HSE06-D3(BJ) single points on 5 structures in the DFT code, with a search for lower electronic states (169 atoms): 1,640 s on 16 vCPUs (Intel Xeon 6975P-C).", "ωB97M-V single points on 5 structures in the DFT code, with a search for lower electronic states (169 atoms): 152 s on one H100.", "r²SCAN+rVV10 force constants by finite differences in the DFT code, 6 runs (158 to 169 atoms): 427 to 2,847 s each on 16 vCPUs (AMD EPYC, Intel Xeon, Intel Xeon 6975P-C).", "r²SCAN+rVV10 force constants by finite differences in the DFT code, 2 runs (5 to 11 atoms): 206 to 282 s each on 8 vCPUs (AMD EPYC, Intel Xeon).", "search for adsorbed complexes with the learned potential PET-MAD and D3(BJ) (169 atoms): 1,536 s on 16 vCPUs (Intel Xeon).", "single points of a molecule or a capped cluster in HSE06-D3(BJ), ωB97M-V, r²SCAN+rVV10, in a triple-zeta basis, in the DFT code, 8 runs (5 to 21 atoms): 8 to 28 s each on 8 vCPUs (AMD EPYC, Intel Xeon).", "CCSD(T) of a molecule or a capped cluster in a triple-zeta basis, with MP2 in a quadruple-zeta one, in the DFT code, 2 runs (11 to 16 atoms): 27 to 28 s each on 16 vCPUs (AMD EPYC, Intel Xeon 6975P-C).", "CCSD(T) of a molecule or a capped cluster in a triple-zeta basis, with MP2 in a quadruple-zeta one, in the DFT code, 2 runs (5 to 10 atoms): 19 to 34 s each on 8 vCPUs (AMD EPYC, Intel Xeon).", "CCSD(T) of a molecule or a capped cluster in a triple-zeta basis, with MP2 in a quadruple-zeta one, in the DFT code, 4 runs (21 atoms): 45 to 206 s each on 32 vCPUs (AMD EPYC, Intel Xeon)."]}